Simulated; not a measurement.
{"formula": "TlGdMnS3", "space_group": "Cmcm", "property": "band gap", "method": {"name": "HSE06, without phonons or spin–orbit coupling, but for the values that name the coupling", "program": "dft", "known_error": "In our tests on 44 magnetic insulators of 3d metals, HSE06 missed the measured gap, mostly an edge of absorption, by 0.7 eV on average, and was usually too wide."}, "notes": ["Whether the gap is direct is judged in the zone of the magnetic cell, which is twice as large as the crystal's primitive cell and folds its bands.", "Excitations within a partly filled d shell can absorb light far below this gap.", "That is with the moments along c, and is only an estimate, since a magnet's band edges may be other states in the two methods.", "The remaining notes are on the crystal's structure and ground state.", "r²SCAN+rVV10 can choose the wrong magnetic order, or give one to a crystal that really has none."], "structure": {"cell": {"a": 4.023, "b": 13.741, "c": 10.747}, "sites": [["Tl", "4c", 0, 0.2577, 0.25], ["Gd", "4a", 0, 0, 0], ["Mn", "4c", 0, 0.544, 0.25], ["S", "4c", 0, 0.9447, 0.25], ["S", "8f", 0, 0.3706, 0.5611]], "relaxed_in": "r²SCAN+rVV10", "starting_structure": "a calculated one from the Open Quantum Materials Database"}, "values": {"band_gap_eV": 2.76, "gap_type": "indirect", "least_direct_gap_eV": 2.88, "band_gap_with_spin_orbit_eV": 2.75}, "ground_state": {"method": "r²SCAN+rVV10", "program": "dft", "energy_above_hull_meV_per_atom": 48, "band_gap_eV": 1.82, "band_gap_with_spin_orbit_eV": 1.81, "magnetic_order": "antiferromagnetic"}, "notes_on_the_results": {"notes": ["The gap with spin–orbit coupling is HSE06's, less the 0.01 eV that the coupling takes from the gap in r²SCAN+rVV10 on this structure."]}, "run_times": {"this_property": ["HSE06 single point with band energies (24 atoms, 12 k-points, bands at 7 k-points, spin-polarised): 5.6 min on 16 vCPUs (Intel Xeon)."]}}